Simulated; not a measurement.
{"formula": "Mg17PdAl11", "space_group": "Cm", "property": "orbital make-up of the electronic states", "method": {"name": "r²SCAN, with Löwdin's projections of the states", "program": "our DFT code", "known_error": "In our tests on 61 crystals, our DFT code and VASP agreed within 0.05 eV on a centre and 1 point on a share nine times in ten, but another choice of orbitals often changes a share by 10 to 60% of itself, and typically moves a centre by 0.1 eV, or by 0.3 for an early metal's d and 0.7 for a metal's p."}, "notes": ["Our DFT code projects the states on free atoms' orbitals, made orthogonal by Löwdin's method, and our own script averages over energy, so counts and shares are approximate.", "A shell's centre is the mean energy of the middle 80% of its filled states, over all its element's atoms, and its marks are the means around their 10% and 90% points. Its count includes its share of the bonds, so a formally empty shell has one too.", "Energies are from the Fermi level, and states are counted down to −12 eV, or −17 for Al 3p. A shell may have gaps between its marks, so its centre is a mean and needn't be a level. Weight in a distant band can pull a mark far out, and the centre too.", "Densities of states are of both spins, and are converged to about 5%, except beside narrow peaks and in dips. Those at the Fermi level are averaged over about 0.1 eV, so beside a steep edge they take in its tail."], "caution": "Some of these results are doubtful; see the notes after them.", "structure": {"cell": {"a": 10.421, "b": 14.771, "c": 8.934, "beta": 125.12}, "sites": [["Mg", "2a", 0, 0, 0], ["Mg", "2a", -0.002, 0, 0.642], ["Mg", "2a", 0.3176, 0, 0.7083], ["Mg", "2a", 0.3499, 0, 0.3428], ["Mg", "2a", 0.6105, 0, 0.2798], ["Mg", "4b", 0.0161, 0.3016, 0.3121], ["Mg", "4b", 0.0446, 0.359, 0.9978], ["Mg", "4b", 0.2005, 0.1998, 0.6814], ["Mg", "4b", 0.3294, 0.3311, 0.0022], ["Mg", "4b", 0.3409, 0.3439, 0.3877], ["Mg", "4b", 0.4428, 0.1578, 0.5979], ["Pd", "2a", 0.8213, 0, 0.182], ["Al", "2a", 0.6405, 0, 0.8331], ["Al", "4b", 0.0871, 0.0906, 0.3601], ["Al", "4b", 0.1847, 0.1822, 0.1846], ["Al", "4b", 0.225, 0.4085, 0.6317], ["Al", "4b", 0.2753, 0.0898, 0.9941], ["Al", "4b", 0.4973, 0.3182, 0.8104]], "relaxed_in": "r²SCAN", "starting_structure": "a calculated one from the Materials Project"}, "values": {"filled_shells": {"Pd 4d": {"electrons_per_atom": 9.5, "centre_eV": -3.71, "lower_mark_eV": -4.6, "upper_mark_eV": -2.4}, "Al 3p": {"electrons_per_atom": 3.1, "centre_eV": -3.17, "lower_mark_eV": -6.4, "upper_mark_eV": -0.8}}, "states_at_the_fermi_level_per_eV_per_atom": 0.34, "mean_states_per_eV_per_atom_in_ranges_from_the_fermi_level": {"−1.5 to 0 eV": 0.34, "−0.3 to 0 eV": 0.31, "0 to 0.3 eV": 0.34, "0 to 1.5 eV": 0.39}, "shares_at_the_fermi_level_percent": {"Al 3p": 36, "Pd 4d": 2, "the rest": 62}, "states_at_the_fermi_level_per_eV_per_atom_of_its_element": {"Pd 4d": 0.16, "Al 3p": 0.32}}, "ground_state": {"method": "r²SCAN", "program": "our DFT code", "energy_above_hull_meV_per_atom": 13, "magnetic_order": "none"}, "notes_on_the_results": {"notes": ["Within 1.5 eV of the Fermi level the density of states, per eV and atom and averaged over about 0.1 eV, is highest (0.45) at +0.70 eV. Within 1.5 eV of the Fermi level it is lowest (0.27) at −0.25 eV.", "The rest of the states lies in shells that aren't named, such as most elements' outer s, or in no orbital, as between the atoms. At the Fermi level it is so large that the named shells are a poor description. Most metals' empty p shells aren't projected on, so their neighbours' counts and shares take in part of that weight."]}, "run_times": {"this_property": ["Our DFT code, r²SCAN single point with density of states (29 atoms, 5×5×5 k-mesh, 9×9×9 k-mesh for the density of states): 3.2 min on 16 vCPUs (AMD EPYC)."]}}